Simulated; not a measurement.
{"property": "capture of carriers at a defect's level", "host": "bixbyite In₂O₃", "formula": "In2O3", "space_group": "Ia-3", "defect": "Hf on a site of In next to a vacancy of In", "symbol": "Hf_In–v_In", "level": "(0/-1)", "method": "Every value is calculated by DFT, and not measured, in a plane-wave PAW program. The cell has 160 sites, on r²SCAN's lattice. Each charge's start came from a search of many sites, shapes and spins in r²SCAN and HSE06, on an earlier build. HSE06 relaxed those starts. To find two states that a downhill path joins, one charge's structure is then given the other charge and relaxed. There is no spin–orbit coupling, dispersion term, vibrational entropy or narrowing of the gap by vibrations.", "no_result_in_HSE06": "When the lowest Hf_In–v_In(0) was given an electron, a carrier stayed spread over the cell as it relaxed. When the lowest Hf_In–v_In(-1) was given a hole, it relaxed to a state 2.25 eV above the lowest Hf_In–v_In(0), which lies on site 2 of In's 2 kinds (6 O at a mean 2.19 Å in the crystal) and site 2 of In's 2 kinds (6 O at a mean 2.19 Å in the crystal). No two localised states with their level in the gap were obtained. So it has no curves, which doesn't show that the real defect lacks this level.", "run_times": ["HSE06 relaxation and search for lower electronic states in the DFT code, 4 runs (159 atoms): 23 to 116 s each on one H100."]}